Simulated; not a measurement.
{"formula": "Cu5FeS4", "space_group": "Pm", "property": "plasma frequency and Fermi velocity", "method": {"name": "r²SCAN", "program": "The DFT code and BoltzTraP2 26.3.1", "known_error": "In our tests on 28 metals, its plasma frequencies missed the measured ones by 13% in the median and were mostly too high, most of all in the magnets Fe and FeSn, at 1.7 and 2.6 times the measured."}, "notes": ["BoltzTraP2 interpolated the bands from 512 irreducible k-points. The sums over the Fermi surface are at 300 K, without spin–orbit coupling. The plasma frequency is Drude's, unscreened. All electrons are taken to have one mean free path λ, which isn't calculated. Correlations that make electrons heavier are left out.", "These are the figures of the magnetic order that is given, and can change much with that order.", "The remaining notes are on the crystal's structure and ground state.", "r²SCAN can give a metal moments that are too large, or that the real one lacks, and can choose the wrong order."], "caution": "Some of these results are doubtful; see the notes after them.", "structure": {"cell": {"a": 6.595, "b": 3.838, "c": 6.62, "beta": 108.9}, "sites": [["Cu", "1a", 0, 0, 0], ["Cu", "1a", 0.241, 0, 0.7375], ["Cu", "1a", 0.4958, 0, 0.4785], ["Cu", "1b", 0.764, 0.5, 0.7438], ["Cu", "1b", 1.0002, 0.5, 0.4763], ["Fe", "1b", 0.5112, 0.5, 1.0083], ["S", "1a", 0.3753, 0, 0.116], ["S", "1a", 0.8714, 0, 0.6016], ["S", "1b", 0.3846, 0.5, 0.6301], ["S", "1b", 0.8745, 0.5, 0.1162]], "relaxed_in": "r²SCAN", "starting_structure": "a calculated one from the Alexandria database"}, "values": {"plasma_frequency_eV": 0.37, "rms_fermi_velocity_1e5_m_per_s": 1.23, "resistivity_times_mean_free_path_1e-16_ohm_m2": 531, "lowest_plasma_frequency_eV": 0.21, "highest_plasma_frequency_eV": 0.54, "resistivity_times_mean_free_path_along_best_axis_1e-16_ohm_m2": 327, "resistivity_times_mean_free_path_along_worst_axis_1e-16_ohm_m2": 982}, "ground_state": {"method": "r²SCAN", "program": "dft", "energy_above_hull_meV_per_atom": 61, "magnetic_order": "antiferromagnetic"}, "notes_on_the_results": {"notes": ["The plasma frequency is 0.54 eV along b, 0.29 at 19° from c and 0.21 at 19° from the normal to the bc plane, with a root mean square of 0.37. On their own k-mesh, these sums have 0.055 states per eV and atom at the Fermi level.", "The resistivity times λ is 327 × 10⁻¹⁶ Ω m² along b, 634 at 9° from c and 982 at 9° from the normal to the bc plane, with a harmonic mean of 531.", "In this method it has few carriers, whose number rests on a slight overlap of the bands, so these figures are only rough.", "The remaining notes are on the crystal's structure and ground state.", "The ground state's bands, in r²SCAN, touch or overlap only slightly, and that functional can close a real gap."]}, "run_times": {"this_property": ["r²SCAN single point with band energies, 6 runs (20 atoms, 300 k-points, spin-polarised): from 1.7 min (bands at 200 k-points) to 7.5 min (bands at 320 k-points) on 16 vCPUs, summing to 28 min.", "BoltzTraP2, band interpolation and Boltzmann transport, 3 runs (20 atoms, 14 bands): from 4 s (76 irreducible k-points) to 6 s (512 irreducible k-points) on 4 vCPUs, summing to 14 s.", "Together these used 7.5 vCPU-hours."]}}